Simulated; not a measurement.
{"formula": "LaHfSbO6", "space_group": "P312", "property": "piezoelectric response", "method": {"name": "r²SCAN, from the Berry phases and stresses of strained cells, the Born charges and the vibrations at Γ, at 0 K", "program": "dft", "known_error": "In our tests of r²SCAN on three crystals like wurtzite, d₃₃ was 2 to 20% from the measured one, and a soft crystal's coefficients, or those whose electrons' and atoms' parts largely cancel, can be much further off."}, "notes": ["The coefficients are the independent ones of one domain, in Voigt's notation, with x along a and y in the plane of a and b. e is for a held strain, and d for a free crystal. Both change sign in the inverted crystal.", "The values leave out spin–orbit coupling.", "The remaining notes are on the crystal's structure and ground state.", "The gap in r²SCAN is typically 20 to 30% too narrow, by our tests."], "structure": {"cell": {"a": 5.394, "c": 5.153}, "sites": [["La", "1a", 0, 0, 0], ["Hf", "1d", "1/3", "2/3", 0.5], ["Sb", "1f", "2/3", "1/3", 0.5], ["O", "6l", 0.3747, 0.0131, 0.285]], "relaxed_in": "r²SCAN", "starting_structure": "a calculated one, made by putting other elements into a structure from the Materials Project or the Crystallography Open Database and relaxing it with the learned potential PET-OMat"}, "values": {"largest_longitudinal_e_C_per_m2": 0.14, "largest_longitudinal_d_pC_per_N": 1.5, "largest_shear_d_pC_per_N": 3.7, "size_of_hydrostatic_d_pC_per_N": 0.0, "largest_longitudinal_g_mV_m_per_N": 9.8, "largest_thickness_coupling_k2_percent": 0.1, "largest_shear_thickness_coupling_k2_percent": 0.3, "largest_clamped_film_e31f_C_per_m2": 0.28, "largest_harvesting_figure_GPa": 0.51, "e_C_per_m2": {"e14": -0.11, "e22": 0.14}, "d_pC_per_N": {"d14": -3.0, "d22": 1.5}, "elastic_constants_GPa": {"C11": 263, "C12": 130, "C13": 95.0, "C33": 154, "C44": 57.6, "C15": 19.7}}, "ground_state": {"method": "r²SCAN", "program": "dft", "energy_above_hull_meV_per_atom": 37, "magnetic_order": "none"}, "notes_on_the_results": {"notes": ["The longitudinal e is largest in size along the lattice's [1 −1 0], at +0.14 C/m². Of that, −0.02 comes from the electrons with the atoms held, and +0.16 from the atoms' shifts, to which the vibration at 253 cm⁻¹ (70% O and 24% Hf, by kinetic energy) gives +0.29.", "A plate's most nearly longitudinal thickness vibration has a coupling k² of up to 0.1%, with the plate's normal along the lattice's [1 −1 0]. Along it, the static permittivity with the cell held is 17.3, and the stiffness against stretching is 263 GPa. A shear thickness vibration's k² is up to 0.3%, with the normal along (x, y, z) = (0.88, 0.00, 0.47). Its motion is along (x, y, z) = (0.00, 1.00, 0.00), with an e of 0.16 C/m² in size and a stiffness at zero field of 48.2 GPa. The static permittivity along that normal is 16.9.", "In a film that its substrate holds in the plane, the transverse coefficient e₃₁,f, which is the charge on its faces for a stretch in the plane, is up to 0.28 C/m² in size, with the film's normal along the lattice's [1 −1 0]. With that normal, e₃₁,f is −0.28 C/m² for a stretch along (x, y, z) = (0.44, 0.76, 0.48), against +0.02 for one across that. Of the −0.28, 0.00 comes from the electrons with the atoms held, and −0.28 from the atoms' shifts, to which the vibration at 504 cm⁻¹ (98% O, by kinetic energy) gives −0.57. The harvesting figure e₃₁,f²/ε is up to 0.51 GPa, with the normal along the lattice's [1 −1 0], where the film's relative permittivity is 17.3.", "In size, the largest longitudinal d is 1.5 pC/N, along the lattice's [1 −1 0]. The largest voltage coefficient g of a plate with electrodes on its faces, which is d over the free crystal's permittivity, both along its normal, is 9.8 mV m/N, along the lattice's [1 −1 0]. The largest shear coefficient of any cut is 3.7 pC/N in size, with the field along (x, y, z) = (0.92, 0.00, 0.38), and the shear in a plane that contains the field. The crystal isn't polar, so an equal pressure on all sides gives no polarisation."]}, "run_times": {"this_property": ["r²SCAN DFPT Γ-point phonons, permittivity and Born charges with their ground state (9 atoms, 81 k-points, further k-points of its own for the field's response): 18 s on 16 vCPUs (AMD EPYC).", "r²SCAN single point with Berry-phase polarisation, 5 runs (9 atoms, 5×5×5 k-mesh): 9 to 14 s each on 4 vCPUs (AMD EPYC), summing to 62 s.", "Together these used 8.9 vCPU-minutes."]}}